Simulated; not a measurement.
{"material": "amorphous In₅₄Ga₃₆W₁₀ oxide", "family": "amorphous oxide semiconductors", "design": {"base": "In", "second": "W", "second_percent": 10, "third": "Ga", "third_percent": 36, "fourth": null, "fourth_percent": 0}, "nominal_atomic_percent": {"Ga": 13.58, "In": 20.38, "O": 62.26, "W": 3.77}, "method": "One cell of this glass, which learned potentials quenched from the melt and DFT then relaxed. One cell's values scatter about the glass's. Springs kept the hot anions from pairing. So fast a quench leaves more disorder than a real glass has, and the composition may really crystallise or unmix. VASP then calculated the cells in r²SCAN+rVV10 at one k-point, without spin. A cell counts as relaxed if no force is over 0.15 eV/Å. A learned potential proposes how the ions follow a strain or a field, and directions in which it slides are pinned. That can leave one cell's modulus a fifth too high. The moduli are Voigt's averages, an upper bound. Neighbours are counted within 1.32 times the cation's usual distance to its three nearest anions, and their means are over the cations. The mean bond length averages each kind of bond's median. The formation energy is from the elements' crystals and molecules, whose runs had their own cutoff and k-meshes, with no correction. The electrons' responses are plain r²SCAN's. The spectrum is of independent electrons on a finer mesh, with the empty bands raised by HSE06's shift. Tauc's line is fitted where α is 30,000 to 200,000 per cm, and no gap is given where it ends well below the cells' lowest transitions. The index is at 633 nm, from ε∞ in a finite field, with that spectrum's dispersion.", "check_against_measurements": {"summary": "Against measurements on dense films and bulk glasses of oxides and oxynitrides, this method's mean error, and its root-mean-square error in a change, were: density 1% low and 5% (45 cases); Young's modulus 18% low and 21% (29 cases); index 1% high and 3% (34 cases); dielectric constant κ 3% low and 37% (76 cases); Tauc gap 13% low and 23% (31 cases, and 1 with no value). Over amorphous materials of all sorts, they were 1% high and 2% for 50 bond lengths, and 1% high and 13% for 53 coordination numbers. No formation energy or thermal conductivity was compared.", "properties": {"density": {"bar": "met", "least_change_taken_as_resolved": "12%"}, "Young's modulus": {"bar": "missed, with an error in a change of 21% (23% among films), against a bar of 11% and 64% for predicting no change", "least_change_taken_as_resolved": "26%"}, "refractive index": {"bar": "missed, with an error in a change of 4.1% among films, against a bar of 3.5% and 19% for predicting no change", "least_change_taken_as_resolved": "7%"}, "dielectric constant κ": {"bar": "missed, with an error in a change of 37% (45% among films), against a bar of 15% and 90% for predicting no change", "least_change_taken_as_resolved": "57%"}, "mean bond length": {"bar": "missed, with an error in a change of 2.7% among films, against a bar of 2% and 22% for predicting no change", "least_change_taken_as_resolved": "4%"}, "mean coordination number": {"bar": "missed, with an error in a change of 13% (15% among films), against a bar of 10% and 69% for predicting no change", "least_change_taken_as_resolved": "17%"}}}, "atoms_in_the_cell": {"Ga": 14, "In": 20, "O": 63, "W": 4}, "density_g_per_cm3": 6.193, "youngs_modulus_gpa": 103.748, "mean_coordination": 5.237, "mean_bond_length_angstrom": 2.035, "formation_energy_ev_per_atom": -1.927, "bulk_modulus_gpa": 86.108, "shear_modulus_gpa": 39.928, "failures": [], "structure_from_the_learned_potential": {"cubic_cell_side_angstrom": 11.061, "positions_angstrom": {"Ga": [[4.976, 3.513, 0.556], [4.082, 0.915, 2.122], [5.454, 2.322, 4.666], [2.412, 6.838, 3.867], [10.711, 8.017, 1.562], [10.928, 8.175, 4.573], [3.086, 4.051, 5.559], [9.577, 1.526, 9.445], [3.463, 7.604, 9.62], [0.79, 3.941, 8.454], [6.597, 2.27, 9.374], [10.333, 0.344, 1.069], [1.371, 6.337, 6.947], [2.385, 3.558, 2.915]], "In": [[8.788, 9.24, 9.903], [4.639, 8.672, 1.656], [10.802, 2.494, 3.72], [4.93, 5.628, 3.15], [6.373, 4.32, 6.979], [3.727, 4.488, 8.969], [4.488, 7.327, 6.575], [1.46, 10.163, 2.948], [2.208, 5.852, 0.574], [10.445, 6.327, 9.819], [7.514, 6.118, 0.745], [2.296, 9.738, 6.573], [10.035, 4.021, 0.863], [0.012, 0.876, 6.86], [1.623, 2.523, 0.036], [3.497, 1.486, 7.678], [5.356, 10.319, 4.645], [8.088, 1.578, 6.346], [7.423, 1.463, 1.497], [7.902, 8.998, 2.29]], "O": [[1.192, 8.016, 2.92], [10.524, 2.004, 0.082], [0.971, 6.767, 5.166], [2.673, 5.415, 2.598], [2.348, 8.993, 10.051], [9.379, 4.017, 4.558], [3.853, 7.226, 0.347], [6.468, 7.571, 1.696], [8.703, 5.228, 2.243], [10.774, 2.48, 8.262], [10.776, 8.404, 9.652], [4.909, 8.326, 8.714], [0.319, 9.692, 0.943], [0.789, 10.291, 8.132], [0.833, 9.723, 4.994], [4.231, 3.696, 3.893], [8.104, 5.589, 6.717], [1.643, 3.308, 4.591], [6.622, 7.96, 6.275], [2.037, 0.802, 6.373], [5.912, 4.797, 1.436], [0.229, 6.506, 0.715], [4.093, 7.538, 3.33], [5.355, 1.714, 0.974], [4.423, 2.984, 6.472], [2.714, 2.08, 1.821], [5.324, 1.009, 8.942], [2.492, 7.746, 7.399], [10.054, 10.848, 10.175], [3.771, 10.489, 8.055], [6.319, 0.748, 5.675], [9.147, 0.533, 7.839], [7.003, 3.276, 5.347], [5.53, 3.691, 9.832], [2.473, 2.764, 8.994], [2.492, 6.078, 9.474], [7.953, 1.795, 10.468], [7.472, 2.873, 7.919], [1.586, 0.449, 10.502], [9.554, 8.013, 5.923], [8.85, 5.166, 10.549], [0.583, 4.333, 10.313], [3.329, 10.29, 2.097], [2.133, 4.6, 7.16], [8.997, 2.73, 2.264], [3.568, 5.894, 5.228], [6.741, 2.608, 3.139], [0.635, 3.614, 2.067], [6.152, 10.018, 2.783], [0.185, 0.695, 2.651], [3.265, 4.055, 0.164], [8.894, 8.042, 0.566], [11.011, 5.674, 7.947], [7.056, 9.989, 9.011], [9.711, 8.353, 3.14], [8.59, 10.838, 1.463], [9.892, 1.418, 5.264], [4.375, 0.98, 3.935], [6.839, 5.46, 4.035], [4.979, 10.019, 10.905], [5.048, 5.646, 7.738], [4.049, 9.119, 5.589], [8.404, 7.583, 8.608]], "W": [[8.189, 7.324, 6.846], [5.28, 10.145, 9.194], [7.936, 4.078, 3.553], [0.879, 9.958, 9.925]]}}, "structure_relaxed_by_dft": {"cubic_cell_side_angstrom": 11.038, "positions_angstrom": {"Ga": [[4.963, 3.498, 0.554], [4.095, 0.886, 2.101], [5.442, 2.307, 4.658], [2.405, 6.835, 3.865], [10.678, 7.994, 1.569], [10.892, 8.168, 4.577], [3.087, 4.038, 5.548], [9.567, 1.52, 9.419], [3.437, 7.575, 9.546], [0.778, 3.925, 8.422], [6.591, 2.255, 9.358], [10.325, 0.349, 1.072], [1.363, 6.324, 6.95], [2.401, 3.544, 2.905]], "In": [[8.776, 9.217, 9.868], [4.622, 8.644, 1.628], [10.789, 2.494, 3.719], [4.928, 5.634, 3.144], [6.368, 4.304, 6.981], [3.713, 4.477, 8.943], [4.494, 7.313, 6.545], [1.469, 10.152, 2.964], [2.2, 5.849, 0.577], [10.422, 6.305, 9.797], [7.469, 6.108, 0.716], [2.285, 9.717, 6.579], [10.005, 4.025, 0.866], [0.014, 0.842, 6.829], [1.615, 2.528, 0.041], [3.49, 1.48, 7.673], [5.347, 10.274, 4.635], [8.075, 1.558, 6.333], [7.424, 1.462, 1.507], [7.873, 8.986, 2.287]], "O": [[1.184, 8.013, 2.921], [10.503, 2.014, 0.083], [0.968, 6.759, 5.17], [2.676, 5.413, 2.598], [2.353, 8.969, 10.038], [9.377, 4.036, 4.554], [3.845, 7.202, 0.317], [6.444, 7.552, 1.702], [8.647, 5.217, 2.226], [10.752, 2.455, 8.222], [10.756, 8.373, 9.624], [4.931, 8.295, 8.689], [0.331, 9.665, 0.947], [0.783, 10.264, 8.123], [0.817, 9.723, 5.007], [4.226, 3.683, 3.886], [8.072, 5.588, 6.652], [1.637, 3.293, 4.585], [6.608, 7.992, 6.212], [2.045, 0.809, 6.353], [5.892, 4.794, 1.433], [0.211, 6.467, 0.733], [4.088, 7.547, 3.325], [5.365, 1.697, 0.954], [4.43, 2.985, 6.471], [2.743, 2.078, 1.797], [5.305, 1.008, 8.902], [2.507, 7.724, 7.416], [10.04, 10.821, 10.166], [3.744, 10.451, 8.065], [6.302, 0.732, 5.664], [9.131, 0.498, 7.816], [7.006, 3.261, 5.342], [5.521, 3.689, 9.801], [2.458, 2.756, 8.982], [2.444, 6.05, 9.445], [7.944, 1.78, 10.462], [7.494, 2.868, 7.913], [1.584, 0.462, 10.483], [9.545, 8.037, 5.955], [8.813, 5.155, 10.512], [0.559, 4.329, 10.279], [3.312, 10.25, 2.067], [2.131, 4.587, 7.144], [8.994, 2.727, 2.292], [3.569, 5.886, 5.219], [6.718, 2.626, 3.123], [0.648, 3.614, 2.053], [6.129, 10.024, 2.755], [0.221, 0.711, 2.646], [3.254, 4.059, 0.155], [8.871, 8.032, 0.57], [10.956, 5.656, 7.911], [7.054, 9.991, 8.972], [9.664, 8.321, 3.154], [8.59, 10.817, 1.502], [9.866, 1.396, 5.238], [4.355, 0.958, 3.925], [6.808, 5.463, 4.067], [4.989, 9.994, 10.89], [5.046, 5.648, 7.73], [4.021, 9.101, 5.583], [8.33, 7.554, 8.601]], "W": [[8.156, 7.325, 6.826], [5.273, 10.114, 9.167], [7.917, 4.084, 3.566], [0.88, 9.936, 9.926]]}}, "run_times": ["melt and quench on the learned potential PET-MAD-S 1.6 (with VASP's single points, to correct its pressure), 6 runs (97 to 101 atoms): 2,193 to 4,907 s each on 16 vCPUs (AMD EPYC, Intel Xeon).", "r²SCAN+rVV10 relaxation in VASP, 6 runs (97 to 101 atoms): 3,588 to 5,493 s each on 16 vCPUs (AMD EPYC, Intel Xeon).", "r²SCAN response to a field in VASP, 4 runs (97 to 101 atoms): 2,040 to 4,714 s each on 16 vCPUs (AMD EPYC).", "r²SCAN+rVV10 force constants in VASP, 4 runs (97 to 101 atoms): 1,149 to 1,914 s each on 16 vCPUs (AMD EPYC, Intel Xeon).", "r²SCAN+rVV10 elastic constants in VASP, 6 runs (97 to 101 atoms): 1,462 to 3,930 s each on 16 vCPUs (AMD EPYC, Intel Xeon).", "HSE06 levels in VASP, 4 runs (97 to 101 atoms): 257 to 471 s each on 16 vCPUs (AMD EPYC, Intel Xeon).", "r²SCAN optical spectrum in VASP, 4 runs (97 to 101 atoms): 1,190 to 1,967 s each on 16 vCPUs (AMD EPYC, Intel Xeon)."]}